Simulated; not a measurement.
{"material": "amorphous Y₀.₉Ge₀.₁O₁.₅₅ on SiGe₃", "family": "amorphous insulators on silicon, germanium and other cubic channels", "design": {"channel": "SiGe3", "host": "Y", "guest": "Ge", "share": 0.1, "nitrogen": 0}, "what": "one periodic stack of amorphous Y₀.₉Ge₀.₁O₁.₅₅ and SiGe₃(001), with two interfaces", "formula": "Y42Ge69O89Si24", "method": "A stack is periodic, with two abrupt interfaces on SiGe₃(001), and has no native oxide, interlayer, hydrogen or fixed charge. The insulator has just enough extra anions to take the electrons of the faces' cut bonds. The channel is an unstrained, ordered cell of eight atoms, and not a random alloy. The insulator was melted and quenched between the faces by the learned potential PET-MAD, with every mass set to 25 u, under restraints that keep the channel whole, its back bonds free of anions, the anions apart and the film unpolarised. Then r²SCAN relaxed it for up to about eight steps at one k-point, with the channel's inner planes held, and lined up the two sides by the potentials at their atoms. The insulator's edges are medians over 6 cells of the glass alone, which PET-MAD quenched and r²SCAN relaxed. They are from PBE0 with 1/ε∞ of exact exchange, in one snapshot of PET-MAD's zero-point and 300 K vibrations. The channel's edges are HSE06's at r²SCAN's lattice, with the valence edge raised as spin–orbit coupling raises r²SCAN's. The code is our DFT code, but for the channel's lattice and spin–orbit shift and the glass's ε∞, which are VASP's.", "check_against_measurements": {"summary": "This method failed its check, against internal photoemission from one group on 12 channels and photoemission from seven groups on silicon. Between channels, a change in the insulator's conduction edge over the channel's valence edge was 0.68 eV off (root mean square), where 0.5 was allowed and predicting no change gives 0.70. A change of insulator was 0.69 eV off for electrons, against 0.64, and 0.87 for holes, against 0.92. Without silica, both were about twice as far off as predicting no change. Against internal photoemission, the conduction edges of insulators other than silica lay 0.5 eV too low on silicon, on average, and 0.5 eV too high on germanium. Barriers for holes were 0.7 eV too high on average, and Al₂O₃'s and HfO₂'s on silicon 0.9 to 2.3 eV too high. Nine of the alloy channels weren't compared, SiGe among them. The channel's gap, which the barrier for electrons subtracts, is unchecked, as are the density, the permittivity and the bonds.", "properties": {}}, "caveats": ["The potential feels no long-range field, and it sets where the ions near the interface end up, and so the interface's dipole. Melting eight pairs again in r²SCAN moved their mean barriers by up to 0.7 eV, and the standard errors leave that out.", "A stack has a gap if r²SCAN gives it over 0.3 eV at its one k-point. The others are averaged in, and the mean is unsound if they are the majority.", "By our own rule, a cell is partly crystallised if its cations' strongest Bragg peak is over half a perfect crystal's. Glassy ones have 0.15 to 0.4 of it, and some lie between.", "The hybrid's gaps of these glasses can miss those of real films by about 2 eV either way. Silica's is 9.9 eV against a measured 8.9 (Afanas'ev and Stesmans, 2000)."], "this_stack": {"electron_barrier_ev": 2.029, "hole_barrier_ev": 2.821, "r2scan_gap_at_one_k_point_ev": 0.998}, "mean_of_all_stacks": {"electron_barrier_ev": 1.948, "hole_barrier_ev": 2.901, "percent_with_a_gap": 100.0}, "partly_crystallised": false, "strongest_bragg_peak_of_the_cations": 0.202, "mean_atom_of_the_channel_faces": {"bonds_to_insulator_anions": 2.062, "bonds_to_insulator_cations": 0.0, "bonds_along_the_face": 0.0, "share_with_under_four_bonds": 0.0}, "largest_force_left_ev_angstrom": 0.245, "quench_ps": 13.8, "structure_from_learned_potential": {"lattice_angstrom": [[11.229, 0.0, 0.0], [0.0, 11.229, 0.0], [0.0, 0.0, 32.619]], "sites_fractional": [["Ge", 0.0472, 0.043, 0.4486], ["Ge", 0.2347, 0.2639, 0.4337], ["Ge", 0.9925, 0.4753, 0.433], ["Ge", 0.2702, 0.7661, 0.4326], ["Ge", 0.4827, 0.9836, 0.4312], ["Ge", 0.7788, 0.2582, 0.4166], ["Ge", 0.5396, 0.5018, 0.4291], ["Ge", 0.7258, 0.7368, 0.4305], ["Ge", 0.3676, 0.1306, 0.3912], ["Ge", 0.3795, 0.6181, 0.3905], ["Ge", 0.8935, 0.1013, 0.3853], ["Ge", 0.8762, 0.6229, 0.3915], ["Si", 0.1304, 0.3852, 0.3846], ["Si", 0.124, 0.8889, 0.3941], ["Si", 0.639, 0.3792, 0.3802], ["Si", 0.6208, 0.8749, 0.3859], ["Si", 0.247, 0.0014, 0.3473], ["Si", 0.2533, 0.5046, 0.3445], ["Si", 0.7479, 0.9981, 0.3445], ["Si", 0.7581, 0.5078, 0.3429], ["Ge", 0.0035, 0.2506, 0.3445], ["Ge", 0.0032, 0.7563, 0.3491], ["Ge", 0.4994, 0.2502, 0.3457], ["Ge", 0.4981, 0.7485, 0.3449], ["Ge", 0.1264, 0.1236, 0.3012], ["Ge", 0.3736, 0.3764, 0.3012], ["Ge", 0.1264, 0.6236, 0.3012], ["Ge", 0.3736, 0.8764, 0.3012], ["Ge", 0.6264, 0.1236, 0.3012], ["Ge", 0.8736, 0.3764, 0.3012], ["Ge", 0.6264, 0.6236, 0.3012], ["Ge", 0.8736, 0.8764, 0.3012], ["Ge", 0.0014, 0.9986, 0.2572], ["Ge", 0.2486, 0.2514, 0.2572], ["Ge", 0.0014, 0.4986, 0.2572], ["Ge", 0.2486, 0.7514, 0.2572], ["Ge", 0.5014, 0.9986, 0.2572], ["Ge", 0.7486, 0.2514, 0.2572], ["Ge", 0.5014, 0.4986, 0.2572], ["Ge", 0.7486, 0.7514, 0.2572], ["Ge", 0.3736, 0.1236, 0.2142], ["Ge", 0.3736, 0.6236, 0.2142], ["Ge", 0.8736, 0.1236, 0.2142], ["Ge", 0.8736, 0.6236, 0.2142], ["Si", 0.1264, 0.3764, 0.2142], ["Si", 0.1264, 0.8764, 0.2142], ["Si", 0.6264, 0.3764, 0.2142], ["Si", 0.6264, 0.8764, 0.2142], ["Si", 0.2486, 0.9986, 0.1721], ["Si", 0.2486, 0.4986, 0.1721], ["Si", 0.7486, 0.9986, 0.1721], ["Si", 0.7486, 0.4986, 0.1721], ["Ge", 0.0014, 0.2514, 0.1721], ["Ge", 0.0014, 0.7514, 0.1721], ["Ge", 0.5014, 0.2514, 0.1721], ["Ge", 0.5014, 0.7514, 0.1721], ["Ge", 0.1264, 0.1236, 0.1291], ["Ge", 0.3736, 0.3764, 0.1291], ["Ge", 0.1264, 0.6236, 0.1291], ["Ge", 0.3736, 0.8764, 0.1291], ["Ge", 0.6264, 0.1236, 0.1291], ["Ge", 0.8736, 0.3764, 0.1291], ["Ge", 0.6264, 0.6236, 0.1291], ["Ge", 0.8736, 0.8764, 0.1291], ["Ge", 0.0064, 0.996, 0.0834], ["Ge", 0.2538, 0.2489, 0.0811], ["Ge", 0.0094, 0.4965, 0.0861], ["Ge", 0.2522, 0.7513, 0.0838], ["Ge", 0.4966, 0.0032, 0.0848], ["Ge", 0.7508, 0.2507, 0.0866], ["Ge", 0.5054, 0.4964, 0.084], ["Ge", 0.7532, 0.7493, 0.084], ["Ge", 0.3804, 0.1223, 0.0341], ["Ge", 0.3792, 0.6217, 0.0418], ["Ge", 0.8726, 0.1233, 0.0443], ["Ge", 0.8926, 0.6259, 0.0432], ["Si", 0.1392, 0.3886, 0.0402], ["Si", 0.1389, 0.8811, 0.0377], ["Si", 0.6459, 0.384, 0.0425], ["Si", 0.6277, 0.8828, 0.0454], ["Si", 0.2911, 0.9618, 0.9916], ["Si", 0.2405, 0.531, 0.9952], ["Si", 0.7301, 0.0157, 0.0032], ["Si", 0.7969, 0.4845, 0.0013], ["Ge", 0.992, 0.2684, 0.0066], ["Ge", 0.027, 0.7367, 0.9963], ["Ge", 0.5383, 0.2484, 0.9983], ["Ge", 0.5054, 0.7591, 0.0019], ["Y", 0.5311, 0.9199, 0.7466], ["Y", 0.2837, 0.5201, 0.5036], ["O", 0.687, 0.1063, 0.8466], ["O", 0.9357, 0.6698, 0.7249], ["O", 0.9751, 0.6726, 0.5831], ["O", 0.3792, 0.8488, 0.9831], ["Y", 0.7801, 0.7122, 0.7663], ["Y", 0.1106, 0.0435, 0.6624], ["O", 0.9861, 0.1768, 0.6961], ["Ge", 0.6573, 0.1385, 0.7924], ["Y", 0.6527, 0.1689, 0.912], ["O", 0.3517, 0.9345, 0.7685], ["Y", 0.7511, 0.0809, 0.6042], ["Ge", 0.6543, 0.7986, 0.6611], ["O", 0.2568, 0.0681, 0.5687], ["O", 0.0937, 0.4835, 0.7953], ["O", 0.6908, 0.6565, 0.641], ["O", 0.9227, 0.0691, 0.4844], ["O", 0.0414, 0.1979, 0.9621], ["Y", 0.9828, 0.0144, 0.9438], ["O", 0.4258, 0.2754, 0.5532], ["O", 0.6992, 0.1676, 0.5403], ["Y", 0.9944, 0.4812, 0.7336], ["Y", 0.7434, 0.4539, 0.6398], ["Y", 0.2743, 0.9017, 0.5193], ["O", 0.1839, 0.4825, 0.7109], ["O", 0.7493, 0.8978, 0.6345], ["O", 0.8795, 0.3491, 0.7619], ["Y", 0.7638, 0.7581, 0.928], ["O", 0.3764, 0.8785, 0.452], ["Y", 0.8121, 0.3828, 0.8227], ["Y", 0.2703, 0.4369, 0.775], ["O", 0.1449, 0.8489, 0.6503], ["Y", 0.3884, 0.9974, 0.6144], ["Y", 0.063, 0.5598, 0.8552], ["O", 0.8859, 0.3542, 0.4439], ["O", 0.1431, 0.6319, 0.9804], ["O", 0.6788, 0.647, 0.8809], ["O", 0.6125, 0.411, 0.5867], ["Y", 0.5839, 0.9221, 0.8543], ["O", 0.492, 0.0347, 0.9057], ["Y", 0.2125, 0.2635, 0.5569], ["O", 0.8929, 0.4094, 0.6808], ["O", 0.3529, 0.8305, 0.5764], ["O", 0.2815, 0.3132, 0.483], ["O", 0.6286, 0.6199, 0.4533], ["Y", 0.4699, 0.2072, 0.6872], ["Ge", 0.0212, 0.7976, 0.8121], ["O", 0.6392, 0.2928, 0.7929], ["O", 0.6426, 0.1216, 0.9843], ["Y", 0.5381, 0.2283, 0.4998], ["O", 0.8075, 0.4619, 0.5181], ["Ge", 0.3386, 0.0641, 0.9034], ["O", 0.3189, 0.0805, 0.6681], ["O", 0.9717, 0.0796, 0.6124], ["O", 0.5564, 0.7161, 0.9526], ["Y", 0.4667, 0.6842, 0.5944], ["O", 0.5103, 0.8422, 0.6447], ["O", 0.8263, 0.9507, 0.554], ["Y", 0.1358, 0.1962, 0.8529], ["O", 0.7948, 0.1047, 0.7699], ["O", 0.2908, 0.2076, 0.9077], ["O", 0.7534, 0.5646, 0.9634], ["O", 0.0537, 0.953, 0.7177], ["O", 0.666, 0.7998, 0.7144], ["Y", 0.7942, 0.2514, 0.7111], ["O", 0.0453, 0.0411, 0.8849], ["O", 0.8977, 0.4792, 0.8737], ["O", 0.5336, 0.0375, 0.4802], ["O", 0.7544, 0.8988, 0.8831], ["Y", 0.9941, 0.0901, 0.7576], ["O", 0.3009, 0.6179, 0.6247], ["O", 0.1091, 0.7807, 0.8558], ["O", 0.8841, 0.3775, 0.9821], ["Y", 0.9309, 0.3172, 0.9091], ["O", 0.5284, 0.0493, 0.8], ["Y", 0.7419, 0.0012, 0.4958], ["O", 0.4719, 0.5221, 0.8842], ["O", 0.3953, 0.2957, 0.7426], ["O", 0.3191, 0.4955, 0.9559], ["Y", 0.1604, 0.7395, 0.5978], ["O", 0.7185, 0.3345, 0.8868], ["Y", 0.3726, 0.6699, 0.9133], ["Y", 0.5492, 0.6337, 0.8295], ["Y", 0.0944, 0.7747, 0.7118], ["Y", 0.8727, 0.0428, 0.8537], ["O", 0.6182, 0.8081, 0.798], ["Y", 0.2561, 0.4481, 0.6496], ["Y", 0.6284, 0.5414, 0.5237], ["O", 0.9363, 0.2314, 0.8438], ["O", 0.5872, 0.1013, 0.7253], ["Y", 0.5623, 0.4269, 0.7538], ["O", 0.5388, 0.1481, 0.6169], ["O", 0.6314, 0.3665, 0.6959], ["O", 0.5436, 0.3102, 0.9483], ["O", 0.6914, 0.5486, 0.7865], ["O", 0.0183, 0.242, 0.5448], ["O", 0.3039, 0.3039, 0.827], ["O", 0.6504, 0.6997, 0.5588], ["Y", 0.8528, 0.2779, 0.5103], ["O", 0.9458, 0.9305, 0.8015], ["O", 0.4232, 0.3514, 0.6399], ["Y", 0.9707, 0.2793, 0.631], ["O", 0.9177, 0.6825, 0.8139], ["O", 0.8402, 0.131, 0.9188], ["O", 0.2459, 0.5817, 0.8771], ["O", 0.775, 0.2324, 0.6415], ["O", 0.0938, 0.1892, 0.4349], ["O", 0.1545, 0.1413, 0.7875], ["Y", 0.3086, 0.3969, 0.8917], ["Y", 0.6371, 0.4847, 0.9155], ["O", 0.7907, 0.9327, 0.9695], ["O", 0.1415, 0.7756, 0.7767], ["Y", 0.9846, 0.5088, 0.5484], ["O", 0.0601, 0.5066, 0.4799], ["O", 0.2441, 0.7133, 0.4829], ["O", 0.4296, 0.5447, 0.7828], ["O", 0.8903, 0.4244, 0.5975], ["O", 0.1523, 0.0212, 0.4887], ["O", 0.5217, 0.4171, 0.4752], ["O", 0.9671, 0.7909, 0.9502], ["O", 0.4352, 0.5798, 0.5386], ["O", 0.765, 0.8247, 0.4718], ["O", 0.1125, 0.3693, 0.8872], ["Y", 0.3456, 0.1408, 0.7875], ["Ge", 0.5084, 0.2993, 0.598], ["O", 0.1133, 0.8605, 0.55], ["Y", 0.8092, 0.7728, 0.5839], ["O", 0.1638, 0.2981, 0.6223], ["Y", 0.2772, 0.8469, 0.8222], ["O", 0.182, 0.4708, 0.555], ["O", 0.7091, 0.2056, 0.4625], ["Y", 0.0214, 0.0282, 0.5482], ["O", 0.2949, 0.0263, 0.8525], ["O", 0.2492, 0.9943, 0.9446], ["O", 0.4307, 0.7808, 0.8594]]}, "structure_after_r2scan": {"lattice_angstrom": [[11.229, 0.0, 0.0], [0.0, 11.229, 0.0], [0.0, 0.0, 32.619]], "sites_fractional": [["Ge", 0.0597, 0.0241, 0.4507], ["Ge", 0.2259, 0.2531, 0.4314], ["Ge", 0.9862, 0.468, 0.4342], ["Ge", 0.2727, 0.7527, 0.4292], ["Ge", 0.478, 0.9738, 0.4286], ["Ge", 0.7861, 0.2513, 0.4202], ["Ge", 0.5337, 0.4917, 0.4256], ["Ge", 0.7169, 0.7302, 0.432], ["Ge", 0.369, 0.1274, 0.3907], ["Ge", 0.3787, 0.608, 0.3872], ["Ge", 0.8943, 0.0919, 0.3859], ["Ge", 0.8714, 0.6186, 0.3937], ["Si", 0.1222, 0.3794, 0.3845], ["Si", 0.1271, 0.8814, 0.3948], ["Si", 0.6467, 0.3708, 0.3813], ["Si", 0.6215, 0.8699, 0.3854], ["Si", 0.2461, 0.9995, 0.347], ["Si", 0.2466, 0.4979, 0.3436], ["Si", 0.7462, 0.9988, 0.3439], ["Si", 0.757, 0.5056, 0.343], ["Ge", 0.997, 0.2458, 0.3442], ["Ge", 1.0, 0.7536, 0.3497], ["Ge", 0.5013, 0.2497, 0.3454], ["Ge", 0.4974, 0.7457, 0.3439], ["Ge", 0.1264, 0.1236, 0.3012], ["Ge", 0.3736, 0.3764, 0.3012], ["Ge", 0.1264, 0.6236, 0.3012], ["Ge", 0.3736, 0.8764, 0.3012], ["Ge", 0.6264, 0.1236, 0.3012], ["Ge", 0.8736, 0.3764, 0.3012], ["Ge", 0.6264, 0.6236, 0.3012], ["Ge", 0.8736, 0.8764, 0.3012], ["Ge", 0.0014, 0.9986, 0.2572], ["Ge", 0.2486, 0.2514, 0.2572], ["Ge", 0.0014, 0.4986, 0.2572], ["Ge", 0.2486, 0.7514, 0.2572], ["Ge", 0.5014, 0.9986, 0.2572], ["Ge", 0.7486, 0.2514, 0.2572], ["Ge", 0.5014, 0.4986, 0.2572], ["Ge", 0.7486, 0.7514, 0.2572], ["Ge", 0.3736, 0.1236, 0.2142], ["Ge", 0.3736, 0.6236, 0.2142], ["Ge", 0.8736, 0.1236, 0.2142], ["Ge", 0.8736, 0.6236, 0.2142], ["Si", 0.1264, 0.3764, 0.2142], ["Si", 0.1264, 0.8764, 0.2142], ["Si", 0.6264, 0.3764, 0.2142], ["Si", 0.6264, 0.8764, 0.2142], ["Si", 0.2486, 0.9986, 0.1721], ["Si", 0.2486, 0.4986, 0.1721], ["Si", 0.7486, 0.9986, 0.1721], ["Si", 0.7486, 0.4986, 0.1721], ["Ge", 0.0014, 0.2514, 0.1721], ["Ge", 0.0014, 0.7514, 0.1721], ["Ge", 0.5014, 0.2514, 0.1721], ["Ge", 0.5014, 0.7514, 0.1721], ["Ge", 0.1264, 0.1236, 0.1291], ["Ge", 0.3736, 0.3764, 0.1291], ["Ge", 0.1264, 0.6236, 0.1291], ["Ge", 0.3736, 0.8764, 0.1291], ["Ge", 0.6264, 0.1236, 0.1291], ["Ge", 0.8736, 0.3764, 0.1291], ["Ge", 0.6264, 0.6236, 0.1291], ["Ge", 0.8736, 0.8764, 0.1291], ["Ge", 0.0042, 0.9977, 0.0834], ["Ge", 0.2511, 0.2496, 0.0812], ["Ge", 0.0071, 0.4978, 0.0856], ["Ge", 0.2513, 0.7512, 0.0837], ["Ge", 0.4951, 0.0032, 0.0847], ["Ge", 0.7501, 0.2504, 0.0864], ["Ge", 0.5038, 0.497, 0.0842], ["Ge", 0.7515, 0.7494, 0.0845], ["Ge", 0.3752, 0.1218, 0.0336], ["Ge", 0.3744, 0.6187, 0.0408], ["Ge", 0.8686, 0.1212, 0.0429], ["Ge", 0.8855, 0.6246, 0.0423], ["Si", 0.1334, 0.386, 0.0391], ["Si", 0.1334, 0.8795, 0.0377], ["Si", 0.6421, 0.3826, 0.0422], ["Si", 0.6234, 0.8787, 0.0451], ["Si", 0.2834, 0.9619, 0.9914], ["Si", 0.2331, 0.5291, 0.9943], ["Si", 0.7237, 0.0118, 0.0027], ["Si", 0.7894, 0.4831, 0.0], ["Ge", 0.9856, 0.2679, 0.0046], ["Ge", 0.0207, 0.7367, 0.9962], ["Ge", 0.5349, 0.2448, 0.9992], ["Ge", 0.4966, 0.7593, 0.0012], ["Y", 0.5226, 0.916, 0.7413], ["Y", 0.2608, 0.5012, 0.5038], ["O", 0.6752, 0.0998, 0.847], ["O", 0.9244, 0.6635, 0.7198], ["O", 0.9545, 0.6612, 0.5858], ["O", 0.3718, 0.8499, 0.9829], ["Y", 0.7636, 0.7006, 0.7617], ["Y", 0.0982, 0.0534, 0.6574], ["O", 0.9644, 0.1791, 0.6934], ["Ge", 0.65, 0.1405, 0.7952], ["Y", 0.6418, 0.164, 0.912], ["O", 0.3454, 0.929, 0.7677], ["Y", 0.7279, 0.0583, 0.6035], ["Ge", 0.6262, 0.7725, 0.6577], ["O", 0.2135, 0.0464, 0.5766], ["O", 0.079, 0.4782, 0.7882], ["O", 0.6437, 0.626, 0.6385], ["O", 0.9262, 0.0267, 0.4807], ["O", 0.0302, 0.1998, 0.9591], ["Y", 0.972, 0.0141, 0.9439], ["O", 0.3997, 0.2392, 0.5477], ["O", 0.6818, 0.1487, 0.5405], ["Y", 0.9776, 0.4713, 0.725], ["Y", 0.7121, 0.4305, 0.6333], ["Y", 0.2594, 0.8747, 0.5161], ["O", 0.1677, 0.4514, 0.7034], ["O", 0.7226, 0.8661, 0.6292], ["O", 0.8512, 0.3549, 0.7554], ["Y", 0.7487, 0.754, 0.9266], ["O", 0.3715, 0.87, 0.4501], ["Y", 0.7991, 0.3834, 0.8187], ["Y", 0.2541, 0.423, 0.7683], ["O", 0.1523, 0.8578, 0.6469], ["Y", 0.3548, 0.9716, 0.6179], ["Y", 0.0511, 0.5556, 0.8487], ["O", 0.8878, 0.3465, 0.4492], ["O", 0.1375, 0.6324, 0.9807], ["O", 0.6619, 0.6419, 0.8797], ["O", 0.5949, 0.3741, 0.5758], ["Y", 0.57, 0.9154, 0.8506], ["O", 0.4802, 0.0322, 0.903], ["Y", 0.1882, 0.2337, 0.5528], ["O", 0.8698, 0.4047, 0.6714], ["O", 0.3311, 0.8127, 0.5742], ["O", 0.2619, 0.3068, 0.481], ["O", 0.6105, 0.6155, 0.4509], ["Y", 0.4538, 0.1981, 0.6826], ["Ge", 0.0052, 0.796, 0.8068], ["O", 0.6225, 0.2921, 0.794], ["O", 0.6356, 0.1172, 0.9841], ["Y", 0.5284, 0.2168, 0.497], ["O", 0.7895, 0.48, 0.5151], ["Ge", 0.3268, 0.0612, 0.9016], ["O", 0.2999, 0.0776, 0.6692], ["O", 0.942, 0.0629, 0.6115], ["O", 0.5453, 0.7147, 0.9518], ["Y", 0.4432, 0.6646, 0.5939], ["O", 0.4813, 0.8213, 0.6446], ["O", 0.8094, 0.9381, 0.5523], ["Y", 0.1222, 0.1905, 0.8495], ["O", 0.7746, 0.1073, 0.7656], ["O", 0.2791, 0.2052, 0.9044], ["O", 0.7428, 0.5586, 0.9612], ["O", 0.0269, 0.9543, 0.711], ["O", 0.6461, 0.7799, 0.7107], ["Y", 0.7721, 0.2409, 0.7065], ["O", 0.0339, 0.0374, 0.8843], ["O", 0.8871, 0.4768, 0.8689], ["O", 0.5337, 0.03, 0.4762], ["O", 0.7383, 0.8929, 0.8812], ["Y", 0.9773, 0.0869, 0.7541], ["O", 0.2714, 0.6048, 0.6218], ["O", 0.0934, 0.7754, 0.8503], ["O", 0.8775, 0.3773, 0.9809], ["Y", 0.9168, 0.3151, 0.9056], ["O", 0.5233, 0.0496, 0.7941], ["Y", 0.738, 0.9954, 0.4932], ["O", 0.4567, 0.516, 0.8818], ["O", 0.3876, 0.2823, 0.741], ["O", 0.306, 0.4937, 0.9536], ["Y", 0.1427, 0.7349, 0.5975], ["O", 0.7084, 0.3311, 0.886], ["Y", 0.3596, 0.6637, 0.911], ["Y", 0.5342, 0.6266, 0.8269], ["Y", 0.0768, 0.7803, 0.7069], ["Y", 0.8622, 0.0352, 0.8538], ["O", 0.6077, 0.8009, 0.7951], ["Y", 0.23, 0.4255, 0.64], ["Y", 0.6035, 0.5373, 0.5191], ["O", 0.9205, 0.2245, 0.84], ["O", 0.5741, 0.0779, 0.7104], ["Y", 0.5473, 0.4192, 0.751], ["O", 0.5129, 0.1239, 0.6133], ["O", 0.61, 0.3565, 0.6917], ["O", 0.5374, 0.3056, 0.949], ["O", 0.674, 0.5416, 0.785], ["O", 0.9938, 0.2147, 0.5427], ["O", 0.286, 0.2979, 0.8232], ["O", 0.6196, 0.6889, 0.5574], ["Y", 0.8228, 0.287, 0.5212], ["O", 0.9306, 0.9311, 0.7991], ["O", 0.404, 0.3379, 0.6314], ["Y", 0.9439, 0.2636, 0.6256], ["O", 0.9034, 0.6796, 0.8085], ["O", 0.8297, 0.1278, 0.9173], ["O", 0.2297, 0.5807, 0.8749], ["O", 0.7486, 0.2189, 0.6378], ["O", 0.0906, 0.17, 0.4326], ["O", 0.1399, 0.1316, 0.7843], ["Y", 0.2919, 0.394, 0.8872], ["Y", 0.6217, 0.4792, 0.9144], ["O", 0.781, 0.9323, 0.9673], ["O", 0.1254, 0.7826, 0.771], ["Y", 0.9685, 0.5098, 0.5463], ["O", 0.0534, 0.5071, 0.4809], ["O", 0.2433, 0.6962, 0.4789], ["O", 0.4128, 0.5334, 0.7793], ["O", 0.8616, 0.3928, 0.5851], ["O", 0.1596, 0.0282, 0.4938], ["O", 0.5085, 0.4055, 0.4711], ["O", 0.9587, 0.7905, 0.9504], ["O", 0.4124, 0.5573, 0.5388], ["O", 0.7463, 0.8064, 0.477], ["O", 0.0977, 0.3649, 0.8819], ["Y", 0.333, 0.1323, 0.7847], ["Ge", 0.4856, 0.2698, 0.5913], ["O", 0.0938, 0.8331, 0.543], ["Y", 0.7857, 0.7592, 0.5762], ["O", 0.1382, 0.2633, 0.6201], ["Y", 0.2631, 0.8422, 0.8196], ["O", 0.1592, 0.4453, 0.5573], ["O", 0.7115, 0.203, 0.466], ["Y", 0.0069, 0.0081, 0.5483], ["O", 0.2829, 0.0201, 0.8508], ["O", 0.2412, 0.9949, 0.9443], ["O", 0.4174, 0.7755, 0.8567]]}, "definitions": "The barrier for holes is the channel's valence edge less the insulator's, and that for electrons is the insulator's conduction edge less the channel's. By our own rule, the glass's valence edge passes over one filled level for every 20 anions, which in oxides usually puts it 0.2 to 0.7 eV under the highest, and with nitrogen can put it further. Its conduction edge passes over up to as many empty levels that are spread over fewer than ten atoms.", "run_times": ["r²SCAN and HSE06 on the channel's crystal in our DFT code (8 atoms): 227 s on 16 vCPUs (AMD EPYC).", "melt, quench and vibrations of the glass with PET-MAD, 6 runs (102 atoms): 1,871 to 2,414 s each on 4 vCPUs (AMD EPYC).", "r²SCAN relaxation of the glass in our DFT code, 6 runs (102 atoms): 98 to 624 s each on 16 vCPUs (AMD EPYC, Intel Xeon).", "levels of the glass in our DFT code, once with HSE06 and twice with dielectric-dependent PBE0, 6 runs (102 atoms): 243 to 531 s each on 16 vCPUs (AMD EPYC, Intel Xeon).", "melt and quench of the insulator on the channel with PET-MAD, 10 runs (224 atoms): 868 to 2,345 s each on 16 vCPUs (AMD EPYC).", "r²SCAN relaxation of the stack in our DFT code, 10 runs (224 atoms): 247 to 515 s each on 16 vCPUs (AMD EPYC, Intel Xeon)."]}